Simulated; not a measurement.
{"property": "adsorption energy", "adsorbate": "PH3", "adsorbate_name": "phosphine", "adsorbate_formula": "H3P", "surface": "bare bixbyite Y₂O₃(111)", "series": ["Adsorption of the hydrides of Si, P, S and Cl on bare bixbyite Y₂O₃(111), changing the element", "Adsorption of the hydrides of group 15 on bare bixbyite Y₂O₃(111), changing the element", "Adsorption of PH3 on bare oxides, changing the oxide", "Adsorption of PH3 on bixbyite Y₂O₃(111), changing how the surface is ended"], "definition": "The energy of the slab with one adsorbate, less those of the relaxed clean slab and the free adsorbate, so that a negative one means binding. It has no zero-point, thermal or spin–orbit term.", "method": "Plane-wave PAW DFT, with a dipole correction and Gaussian smearing of 0.01 eV, extrapolated to none. r²SCAN+rVV10 relaxed the slabs at a cutoff of 570 eV with the Γ point. rev-vdW-DF2, RPBE-D3, HSE06-D3 and ωB97M-V are self-consistent single points on those structures, at 510 eV (570 for ωB97M-V). D3 is the dftd3 library's, with zero damping for RPBE and Becke–Johnson damping for HSE06. The free adsorbate is in a box, at Γ. The DFT code's cutoffs are the middle of a smooth edge, and its single points have its search for lower electronic states. The slab's runs have no spin, and that with the adsorbate was tested for a magnetic state.", "slab": "The slab was cut from the bulk crystal, with 3 trilayers, of which the lowest is held. Its back is bare and relaxed. Its cell has 72 O and 48 Y, and one adsorbate on one side, which is 0.52 per nm².", "search": "The learned potential PET-MAD with D3 proposed poses from 80 starts and 48 further moves. DFT took a few steps in 10 trials, and went on to relax 4. The search was for the whole molecule, and didn't look for its reactions, whose products may lie much lower. Starts were put in contact, so a barrier may lie between the gas and a structure here.", "known_errors": "Against 25 measured energies of small molecules on bare MgO, TiO₂ and ZnO, r²SCAN+rVV10 passed our check. It missed them by 0.12 eV on average (20% of their mean), always binding too strongly, and changes between like cases by 0.08 eV (23%). The other methods' errors in the energies were 9% in rev-vdW-DF2, 17% in RPBE-D3, 24% in HSE06-D3 and 19% in ωB97M-V. None of those adsorbates had P, so this case counts as unchecked. In 76 adsorptions of molecules on silicon and, less often, its oxide and nitride, mostly weak ones, the mean differences from our values corrected to CCSD(T) were 8% (0.05 eV) for r²SCAN+rVV10, 10% for rev-vdW-DF2, 12% for ωB97M-V, 15% for RPBE-D3 and 17% for HSE06-D3. In 70 random cases, two searches that were at least as thorough as this one differed by over 0.05 eV in five (by up to 1.2 eV, or about 50%), and in a sixth only one of them found a minimum with the molecule whole. So a lower structure is missed in a few per cent or more. In 25 cases, 1.3 to 2 times the area moved the energy by 0.02 eV on average (1%), and 0.19 at most. In 27 cases on nine crystalline faces, a slab half as thick again moved it by 0.01 eV on average (1%) and 0.08 at most, but on rutile TiO₂(110) the thickness moved it by up to 0.3 eV (12%).", "adsorption_energy_eV": {"r²SCAN+rVV10": -0.65, "rev-vdW-DF2": -0.57, "RPBE-D3": -0.57, "HSE06-D3": -0.74, "ωB97M-V": -0.64}, "agreement": "The 5 functionals agree on the sign. They span 0.17 eV, or 26% of r²SCAN+rVV10's value.", "log10_of_the_desorption_rate_per_s": {"about": "Only an estimate, which takes the binding energy for the barrier. Its prefactor of 1e15 per second is assumed, and could be off by two or three powers of ten. Each 0.1 eV of error in the energy is about another, and r²SCAN+rVV10 mostly binds too strongly, so the true rate is probably higher, and may lie outside the range. A reaction may come first.", "150 °C": {"r²SCAN+rVV10": 7, "range_over_the_functionals": [6, 8]}, "300 °C": {"r²SCAN+rVV10": 9, "range_over_the_functionals": [8, 10]}}, "in_r²SCAN+rVV10": {"geometry": {"about": "A bond here is a distance within 0.4 Å of the sum of two covalent radii, or 0.3 Å with H.", "binding": "Its P is bonded to 1 Y of the surface.", "bonds_to_the_surface": {"adsorbate P (which had bonds to 3 H) to surface Y (which had bonds to 5 O)": {"ang": [3.08], "bond_index_ICOBI": [0.27]}}, "height_of_its_lowest_P_over_the_outermost_O_ang": 1.83, "its_most_changed_bonds_free_and_adsorbed_ang": {"P–H": [[1.419, 1.408], [1.419, 1.412], [1.419, 1.423]]}, "angles_free_and_adsorbed_deg": {"at its bonded P": [[92.8, 92.8, 92.8], [96.2, 96.5, 97.2]]}, "largest_move_in_the_slab_but_for_H_ang": {"Y": 0.04}, "shortest_distance_to_its_periodic_images_ang": 12.97}, "parts_of_the_energy_eV": {"straining_the_slab": 0.03, "straining_the_adsorbate": 0.03, "joining_the_two_in_those_shapes": -0.71}, "rVV10's_term_within_the_whole_eV": -0.15, "bader_charges_e": {"net_on_the_adsorbate's_atoms": -0.01, "at_its_closest_bonds_before_and_after": {"adsorbate P (which had bonds to 3 H)": [1.52, 1.5], "surface Y (which had bonds to 5 O)": [2.18, 2.18]}}, "dipole_of_the_free_adsorbate_debye": 0.64, "shift_of_the_vacuum_level_on_adsorption_eV": -0.17, "vibrations": {"about": "Harmonic and unscaled. The slab is fixed but for atoms bonded to the adsorbate (unless 6.5 or more times as heavy as their partner), so some modes are partly the slab's. The zero-point change is with all of it fixed. The adsorbed list has only modes with over 12% of their kinetic energy on the adsorbate. Modes against the surface are rough, and those under 100 cm⁻¹ aren't listed.", "free_per_cm": [2404, 2403, 2392, 1132, 1132, 1000], "adsorbed_per_cm": [2469, 2431, 2361, 1123, 1097, 979, 363, 277, 191, 152, 112], "change_of_zero_point_energy_on_adsorption_eV": 0.06}, "other_relaxed_structures": [{"binding": "Its P is bonded to 1 Y of the surface.", "closest_bonds": ["adsorbate P (which had bonds to 3 H) to surface Y (which had bonds to 5 O), 3.12 Å"], "energy_from_the_same_zero_eV": -0.62}], "structure": {"about": "In Å, from the slab's nearest atom, with z along the outward normal.", "cell_ang": [[14.966, 0.0, 0.0], [-7.483, 12.961, 0.0], [0.0, 0.0, 25.0]], "adsorbate": ["P 1.05 2.00 1.81", "H 1.43 2.89 2.87", "H -0.32 2.34 1.80", "H 0.94 0.85 2.61"], "nearest_atoms_of_the_slab": ["O 0.00 0.00 0.00", "O -2.03 3.09 -0.46", "Y 1.87 0.80 -0.90", "Y -1.63 1.02 -1.08", "Y -0.32 4.21 -1.27", "O 0.34 2.16 -1.83", "O 3.82 -0.14 -0.34", "O 3.40 2.30 -1.68", "O -3.59 0.25 -0.34", "Y 0.00 -2.08 -0.77"]}}, "orbital_levels_from_the_vacuum_eV": {"about": "A thin slab's edges differ from a thick crystal's, and may be those of either face. An empty level within 1.2 eV of the vacuum is left out.", "r²SCAN+rVV10": {"clean_slab_over_the_whole_zone": {"highest_filled": -5.7, "lowest_empty": -2.19}, "free_adsorbate": {"highest_filled": -6.95}, "with_the_adsorbate_on_the_mesh": {"highest_filled": -5.54, "lowest_empty": -2.03, "shares_of_those_on_the_adsorbate": [0.0, 0.05]}}, "HSE06": {"clean_slab_over_the_whole_zone": {"highest_filled": -6.37, "lowest_empty": -1.99}, "free_adsorbate": {"highest_filled": -7.51}, "with_the_adsorbate_on_the_mesh": {"highest_filled": -6.21, "lowest_empty": -1.83, "shares_of_those_on_the_adsorbate": [0.0, 0.06]}}}, "runs_below": "They are those on the slab with its adsorbate, and any that ran out of memory. The references' had like inputs, and are left out with their warnings. The first steps were stopped after six on purpose, which the DFT code can call a failure.", "run_times": ["search for poses with the learned potential PET-MAD-S 1.6.0 and D3 (124 atoms): 1,286 s on 16 vCPUs (AMD EPYC).", "r²SCAN+rVV10 first steps from several poses in the DFT code, 3 runs (124 atoms): 337 to 825 s each on 8 vCPUs (AMD EPYC, Intel Xeon).", "r²SCAN+rVV10 relaxation, 4 runs (124 atoms): 154 to 316 s each on 8 vCPUs (AMD EPYC).", "r²SCAN+rVV10 forces at displaced structures, for vibrations, in the DFT code (124 atoms): 1,546 s on 8 vCPUs (AMD EPYC).", "run in the DFT code that needed more memory, 2 runs: 267 to 304 s each on 8 vCPUs (AMD EPYC).", "r²SCAN+rVV10 single point, 2 runs (124 atoms): 160 to 274 s each on 16 vCPUs (AMD EPYC).", "rev-vdW-DF2 and RPBE single points (124 atoms): 75 s on 8 vCPUs (AMD EPYC).", "HSE06 single point (124 atoms): 18 s on one H200.", "ωB97M-V single point (124 atoms): 43 s on one H200."]}